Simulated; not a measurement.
{"reaction": "[Si(OH)₄] + C₇H₆O₃ ⇌ [Si(C₇H₅O₃)(OH)₃] + H₂O", "what": "Exchange of hydroxide, oxide or water for C₇H₆O₃, to give Si(IV) with 1 × salicylate, at a net charge of 0", "ligand": {"name": "salicylate", "as_a_neutral_molecule": "C₇H₆O₃", "SMILES_without_its_movable_protons,_and_with_its_donors_numbered": "[O-:1]c1ccccc1C([O-:2])=[O:3]"}, "about": "An equilibrium in water at 25 °C and infinite dilution, of the sort that decides what wet etches, cleans and polishes dissolve and keep in solution. A complex here has one central atom, and is given in its lowest form found, with whatever number of bound waters that has. Ions and ligands are crossed to fill series, so many of these species would really precipitate, polymerise or react further, or form too slowly to be seen, and none of that is considered.", "series": ["Exchange of hydroxide, oxide or water for C₇H₆O₃, to give M(IV) with 1 × salicylate, at a net charge of 0", "Exchange of hydroxide, oxide or water for L, with a charge of 0, to give Si(IV) with 1 × L, at a net charge of 0", "Exchange of hydroxide, oxide or water for C₇H₆O₃, to give Si(IV) with n × salicylate, at a net charge of 0", "Exchange of hydroxide, oxide or water for C₇H₆O₃, to give Si(IV) with 1 × salicylate, at a net charge of q"], "method": {"solvent": "There are two models of the water, both inside a continuum. The fuller one gives each solute 12 explicit outer waters, beyond any that are bound to its centre. The other has no outer waters. The continuum has no hydrogen bonds, and hydrates small or highly charged ions too weakly, so without outer waters a reaction that neutralises charge is often too favourable by many powers of ten.", "structures": "The learned potential OrbMol-v2, with a cheap continuum and corrections from DFT, searched the number of bound waters, the donors, the protons' places, the shape and the conformation. The lowest forms were then relaxed in B3LYP-D4 by PySCF, in C-PCM water with SMD's radii, with def2-SVP on H to F, def2-TZVP on heavier atoms (less the main groups' f functions), and diffuse functions on N, chalcogens and halogens. They were ranked by their free energy in ωB97M-V, the main method, less 8 kJ/mol for each bound water, which is our estimate of its gain from outer waters. The lowest was given outer waters, as were any close second and any likely form with one or two more bound waters, which may last only among outer ones. The lowest of those was then taken, by that method and the potential's vibrations, or by DFT's own where those were in doubt. It's used in every method. The model with no outer waters uses the form from which that cluster was begun, which needn't be its own lowest. Except under its clusters, a species is described below as it is with no outer waters.", "outer_waters": "The learned potential searched about 250 arrangements of the outer waters on that form, and B3LYP-D4 relaxed the whole of the likeliest cluster in which the solute keeps its protons and ligands. Its vibrations are from one-sided differences of DFT's forces, less the potential's estimate of their anharmonic error. A solute X has the chemical potential of X(H₂O)₁₂, less that of (H₂O)₁₂ at a twelfth of the liquid's concentration. One minimum so stands for the liquid's many arrangements. Bound waters may come off as it relaxes, which leaves more than 12 outer ones, and those further ones are subtracted at water's own chemical potential. The solute's conformation isn't searched again among the waters, so it may keep an inner hydrogen bond that they would really open. A free ligand, or an ion with only water's ligands, usually has the mean of two or three independent searches. Any CCSD(T) value with outer waters is ωB97M-V's, plus what CCSD(T) changes in the reaction without them, in which each proton is for this counted as H₃O⁺ less H₂O. There is none if a species has another form among the waters.", "free_energies": "All methods share the terms for nuclear motion: a rigid rotor with B3LYP-D4's unscaled harmonic vibrations, from differences of its forces, with Grimme's free-rotor entropy for modes under about 100 cm⁻¹. Small imaginary wavenumbers, which waters' nearly free turns often give, count as real. The terms include the spin's multiplicity and the symmetry number, which for a complex and its clusters is that of its donors on the nearest ideal polyhedron, halved if it's chiral and its ligand isn't. A linear complex has the whole molecule's, if that is larger. Other forms, conformers and orbital degeneracy aren't counted. Solutes are at 1 mol/L, and water is the pure liquid.", "energies": "Final energies are single points by PySCF, in the def2-TZVPD basis with density fitting, in SMD's continuum of water at 25 °C, with SMD18's radii for Br and I and at least 2 Å for each metal. Elements past Kr have def2's scalar-relativistic core potentials, and there is no other relativity, no spin–orbit coupling and no counterpoise correction. The second continuum is C-PCM, with 1.2 times the van der Waals radii (1.32 Å for H, and at least 2.4 Å for metals) and no surface tensions. The values in a vacuum are on the same structures. There most ions with two or more negative charges don't bind their last electrons, which only the basis holds in. CCSD(T) is a composite estimate of its basis limit in a vacuum, with ωB97M-V's solvation energy added: Hartree–Fock in quadruple zeta, MP2's correlation extrapolated from triple and quadruple zeta (both by PySCF), and Psi4's DLPNO-CCSD(T) less its local MP2 in triple zeta, with its normal cut-offs, but for a tight one on pairs and looser ones on triples. The bases are jun-cc-pV(n+d)Z for H, B to F and Al to Cl, cc-pwCVnZ for the d block, and aug-cc-pwCVnZ less its highest diffuse shell for the heavier p block, with core potentials from Cu on. The d block's outer cores and the heavier p block's d shells are correlated, and other cores are frozen. On 14 small reactions of ours, the local approximation was 0.014 eV (0.6% of their mean size) from canonical CCSD(T) on average, and at most 0.04 eV (3%), and bound every complex a little too weakly.", "water": "With outer waters, a water molecule's chemical potential is the step from (H₂O)₁₂ to (H₂O)₁₃, by the means of about 16 searches of each. Without them, it's that of one molecule in the continuum, at 55.34 mol/L.", "properties": "Charges, spins and Wiberg's bond orders are of ωB97M-V's orbitals in SMD, in intrinsic atomic orbitals that are built on the free atoms' Hartree–Fock orbitals. The frontier levels are that calculation's too, where the lowest empty one is often a diffuse state, and the dipole is about the centre of mass.", "tests": "Of 464 species that were searched again with twice the starts, 13 came out over 14 kJ/mol lower with outer waters, which is 2.5 powers of ten in a constant, and 13 as much higher. The largest fall was 25 kJ/mol. Of 925 searches of outer waters on ions that had several, 1 ended over 25 kJ/mol above their middle one, or the lower of two. Such a stray is left out, but wouldn't be noticed in a complex with a ligand, which nearly always has only one. In 189 reactions with no outer waters, ωB97M-V/def2-QZVPPD was 2.9 kJ/mol from the main method on average (4.2% of their free energies' mean size). In 189 reactions with no outer waters, ωB97M-V by Psi4 was 0.9 kJ/mol from the main method on average (1.3% of their free energies' mean size).", "runs": "The runs below include those on rival forms, whose warnings needn't apply to the forms that are used."}, "results": [{"model": "with 12 outer waters", "equation": "[Si(OH)₄] + C₇H₆O₃ ⇌ [Si(C₇H₅O₃)(OH)₃] + H₂O", "known_error": "We found too few measured constants of this sort to check it. As a rough guide, this is the check of our binding constants. Against 553 binding constants that were measured, or follow from measured constants, ωB97M-V's values with 12 outer waters were 2.5 powers of ten off on average (50% of their mean size), with a mean error of +1.8.", "scatter": "Independent searches of one solute's outer waters scatter by about 6 kJ/mol, which here is a standard deviation of about 1.3 in the value.", "log₁₀ K of exchange": {"ωB97M-V": -3.0, "PBE0-D3(BJ)": -4.1, "r²SCAN-D4": -3.6, "CCSD(T)": -2.9}, "agreement": "The 4 methods agree in sign, and span 1.2, or 40% of ωB97M-V's value. They share the structures and the model of the water, whose errors aren't in that spread."}, {"model": "with no outer waters", "equation": "[Si(OH)₄] + C₇H₆O₃ ⇌ [Si(C₇H₅O₃)(OH)₃] + H₂O", "known_error": "We found too few measured constants of this sort to check it. As a rough guide, this is the check of our binding constants. Against 553 binding constants that were measured, or follow from measured constants, ωB97M-V's values with no outer waters were 9.3 powers of ten off on average (185% of their mean size), with a mean error of +9.3.", "log₁₀ K of exchange": {"ωB97M-V": -3.2, "PBE0-D3(BJ)": -3.3, "r²SCAN-D4": -3.2, "LC-ωPBE-D3(BJ)": -3.1, "CCSD(T)": -3.0}, "agreement": "The 5 methods agree in sign, and span 0.3, or 9% of ωB97M-V's value. They share the structures and the model of the water, whose errors aren't in that spread.", "in_another_continuum": {"ωB97M-V in C-PCM": -3.2}}], "free_energy's_parts_kJ_per_mol": {"ωB97M-V energy in a vacuum": -1.1, "ωB97M-V SMD solvation": 8.7, "B3LYP-D4 nuclear motion, with spin and symmetry": 10.4, "total with no outer waters": 18.0, "ωB97M-V change to the model with outer waters": -0.9, "total with 12 outer waters": 17.1}, "species": [{"species": "[Si(OH)₄]", "spin": "singlet", "coordination_number": 4, "shape": "tetrahedral", "bonds_to_the_centre": [{"donor": "OH", "B3LYP-D4_lengths_Å": [1.635, 1.635, 1.635, 1.635], "ωB97M-V_bond_orders": [0.75, 0.75, 0.75, 0.75]}], "ωB97M-V_charges_e": {"Si": 1.97, "OH, on average": -0.49}, "most_positive_proton": {"on": "O", "ωB97M-V_charge_e": 0.426, "B3LYP-D4_bond_length_Å": 0.969}, "ωB97M-V_levels_eV": {"highest filled": -11.396, "lowest empty": 0.559}, "ωB97M-V_dipole_D": 0.03, "ωB97M-V_SMD_solvation_energy_kJ_per_mol": -68.9, "CCSD_T1_diagnostic": 0.011, "B3LYP-D4_zero_point_energy_kJ_per_mol": 148.4, "symmetry_number": 12, "searched": {"relaxations by the learned potential": 264, "constitutions ranked by DFT": 4, "forms that DFT began to relax": 3}, "its_clusters_with_outer_waters": [{"hydrogen_bonds_given_to_the_outer_waters": 4, "hydrogen_bonds_taken_from_them": 5, "ωB97M-V_charge_on_them_e": 0.13, "B3LYP-D4_bonds_to_the_centre_Å": {"OH": [1.63, 1.635, 1.639, 1.642]}, "ωB97M-V_chemical_potential_less_that_with_no_outer_waters_kJ_per_mol": 4.4}, {"hydrogen_bonds_given_to_the_outer_waters": 4, "hydrogen_bonds_taken_from_them": 4, "ωB97M-V_charge_on_them_e": 0.17, "B3LYP-D4_bonds_to_the_centre_Å": {"OH": [1.634, 1.635, 1.635, 1.64]}, "ωB97M-V_chemical_potential_less_that_with_no_outer_waters_kJ_per_mol": -0.4}, {"hydrogen_bonds_given_to_the_outer_waters": 4, "hydrogen_bonds_taken_from_them": 4, "ωB97M-V_charge_on_them_e": 0.17, "B3LYP-D4_bonds_to_the_centre_Å": {"OH": [1.622, 1.634, 1.637, 1.65]}, "ωB97M-V_chemical_potential_less_that_with_no_outer_waters_kJ_per_mol": -0.3}]}, {"species": "C₇H₆O₃", "spin": "singlet", "the_ligands'_movable_protons_are_on": {"phenolic O": 1, "carboxyl O": 1}, "most_positive_proton": {"on": "O", "ωB97M-V_charge_e": 0.435, "B3LYP-D4_bond_length_Å": 0.976}, "ωB97M-V_most_negative_donor's_charge_e": -0.59, "ωB97M-V_levels_eV": {"highest filled": -8.823, "lowest empty": 0.393}, "ωB97M-V_dipole_D": 3.48, "ωB97M-V_SMD_solvation_energy_kJ_per_mol": -26.5, "CCSD_T1_diagnostic": 0.0147, "B3LYP-D4_zero_point_energy_kJ_per_mol": 313.2, "symmetry_number": 1, "searched": {"relaxations by the learned potential": 176, "constitutions ranked by DFT": 2, "forms that DFT began to relax": 3}, "its_clusters_with_outer_waters": [{"hydrogen_bonds_given_to_the_outer_waters": 1, "hydrogen_bonds_taken_from_them": 3, "ωB97M-V_charge_on_them_e": -0.01, "ωB97M-V_chemical_potential_less_that_with_no_outer_waters_kJ_per_mol": 15.4}, {"hydrogen_bonds_given_to_the_outer_waters": 1, "hydrogen_bonds_taken_from_them": 3, "ωB97M-V_charge_on_them_e": 0.0, "ωB97M-V_chemical_potential_less_that_with_no_outer_waters_kJ_per_mol": 11.0}, {"hydrogen_bonds_given_to_the_outer_waters": 1, "hydrogen_bonds_taken_from_them": 4, "ωB97M-V_charge_on_them_e": -0.02, "ωB97M-V_chemical_potential_less_that_with_no_outer_waters_kJ_per_mol": 16.0}]}, {"species": "[Si(C₇H₅O₃)(OH)₃]", "spin": "singlet", "coordination_number": 4, "shape": "tetrahedral", "bonds_to_the_centre": [{"donor": "carboxyl O of C₇H₅O₃", "B3LYP-D4_lengths_Å": [1.687], "ωB97M-V_bond_orders": [0.59]}, {"donor": "OH", "B3LYP-D4_lengths_Å": [1.616, 1.622, 1.625], "ωB97M-V_bond_orders": [0.78, 0.77, 0.77]}], "ωB97M-V_charges_e": {"Si": 1.98, "C₇H₅O₃": -0.55, "OH, on average": -0.48}, "the_ligands'_movable_protons_are_on": {"phenolic O": 1}, "most_positive_proton": {"on": "O", "ωB97M-V_charge_e": 0.434, "B3LYP-D4_bond_length_Å": 0.969}, "ωB97M-V_levels_eV": {"highest filled": -8.851, "lowest empty": 0.261}, "ωB97M-V_dipole_D": 3.37, "ωB97M-V_SMD_solvation_energy_kJ_per_mol": -55.9, "CCSD_T1_diagnostic": 0.0139, "B3LYP-D4_zero_point_energy_kJ_per_mol": 398.2, "symmetry_number": 3, "searched": {"relaxations by the learned potential": 220, "constitutions ranked by DFT": 18, "forms that DFT began to relax": 9}, "other_forms": [{"form": "[Si(C₇H₄O₃)(OH)₂]", "spin": "singlet", "shape": "tetrahedral", "donors": {"phenolic O of C₇H₄O₃": 1, "carboxyl O of C₇H₄O₃": 1, "OH": 2}, "free_energy_above_it_with_no_outer_waters_kJ_per_mol": {"ωB97M-V": 9.0, "PBE0-D3(BJ)": 11.0, "r²SCAN-D4": 15.3, "LC-ωPBE-D3(BJ)": 6.5}}], "B3LYP-D4_atoms_Å": "Si 0.000 0.000 0.000; O 4.060 1.998 -2.924; C 3.837 0.744 -3.362; C 4.630 0.255 -4.411; C 4.430 -1.034 -4.893; C 3.438 -1.867 -4.345; C 2.650 -1.392 -3.307; C 2.832 -0.088 -2.798; C 2.004 0.425 -1.707; O 2.120 1.562 -1.236; O 1.084 -0.412 -1.224; H 5.399 0.905 -4.834; H 5.055 -1.401 -5.712; H 3.290 -2.877 -4.732; H 1.875 -2.022 -2.868; O -0.938 1.224 -0.513; O -0.910 -1.307 0.278; O 0.793 0.253 1.392; H 3.421 2.186 -2.195; H -0.527 2.040 -0.842; H -1.540 -1.615 -0.390; H 1.427 0.984 1.454", "its_clusters_with_outer_waters": [{"hydrogen_bonds_given_to_the_outer_waters": 3, "hydrogen_bonds_taken_from_them": 3, "ωB97M-V_charge_on_them_e": 0.19, "B3LYP-D4_bonds_to_the_centre_Å": {"carboxyl O of C₇H₅O₃": [1.697], "OH": [1.614, 1.618, 1.621]}, "ωB97M-V_chemical_potential_less_that_with_no_outer_waters_kJ_per_mol": 5.4}], "the_first_cluster's_B3LYP-D4_atoms_Å": "Si 0.000 0.000 0.000; O 5.396 0.141 -0.745; C 4.903 -0.896 -1.448; C 5.804 -1.704 -2.159; C 5.337 -2.785 -2.898; C 3.965 -3.087 -2.950; C 3.066 -2.291 -2.254; C 3.514 -1.189 -1.494; C 2.571 -0.352 -0.750; O 2.929 0.598 -0.035; O 1.291 -0.667 -0.878; H 6.868 -1.465 -2.115; H 6.052 -3.406 -3.444; H 3.609 -3.938 -3.533; H 2.000 -2.508 -2.283; O -0.204 1.544 -0.424; O -1.243 -0.917 -0.489; O 0.285 -0.243 1.574; H 4.637 0.596 -0.305; H 0.210 2.265 0.136; H -1.770 -1.390 0.233; H 0.657 0.478 2.171; O -1.392 -4.658 1.544; H -1.874 -5.478 1.362; H -0.617 -4.639 0.918; O -0.234 0.503 5.210; H -0.801 -0.162 4.751; H -0.855 1.127 5.614; O -2.497 -2.151 1.445; H -3.478 -2.179 1.329; H -2.188 -3.091 1.446; O 1.706 -2.623 1.998; H 1.275 -1.751 1.879; H 1.168 -3.046 2.707; O 0.783 -4.318 -0.009; H 0.398 -3.833 -0.775; H 1.165 -3.636 0.593; O 1.262 1.542 3.204; H 0.786 1.238 4.018; H 2.189 1.204 3.242; O 0.821 3.372 1.202; H 1.686 3.702 0.915; H 1.007 2.822 2.000; O -0.072 -3.759 3.843; H -0.619 -2.965 4.031; H -0.572 -4.214 3.130; O 3.733 0.456 2.751; H 3.554 0.440 1.791; H 4.513 1.023 2.848; O -1.751 -1.493 4.026; H -2.057 -1.627 3.093; H -2.526 -1.683 4.576; O -0.524 -3.046 -2.129; H -1.323 -3.552 -2.342; H -0.846 -2.266 -1.623; O -5.225 -2.092 1.147; H -5.502 -2.212 0.225; H -5.685 -2.797 1.631"}], "run_times": ["a search by a learned potential (OrbMol-v2, with a cheap continuum), with single points by B3LYP-D4 in C-PCM water in PySCF, 3 runs (3 to 16 atoms): 18 to 310 s each on 8 vCPUs (AMD EPYC, Intel Xeon).", "relaxation of the likeliest forms by B3LYP-D4 in C-PCM water, in PySCF, 2 runs (3 to 9 atoms): 17 to 66 s each on 4 vCPUs (AMD EPYC).", "a search by a learned potential (OrbMol-v2, with a cheap continuum), with single points and forces by B3LYP-D4 in C-PCM water in PySCF (15 atoms): 92 s on 8 vCPUs (AMD EPYC).", "vibrations by B3LYP-D4 in C-PCM water, in PySCF, 2 runs (3 to 9 atoms): 5 to 109 s each on 4 vCPUs (AMD EPYC).", "def2-TZVPD single points in PySCF, in four functionals in SMD water, and in ωB97M-V also in C-PCM and a vacuum, 9 runs (3 to 22 atoms): 11 to 1,138 s each on 4 vCPUs (AMD EPYC, Intel Xeon).", "a search for forms with more bound waters by a learned potential (OrbMol-v2, with a cheap continuum), with single points by B3LYP-D4 in C-PCM water in PySCF, 2 runs (15 to 28 atoms): 43 to 223 s each on 8 vCPUs (AMD EPYC).", "a search of outer waters by a learned potential (OrbMol-v2, with a cheap continuum), 7 runs (45 to 58 atoms): 559 to 1,346 s each on 32 vCPUs (AMD EPYC, Intel Xeon).", "relaxation with outer waters by B3LYP-D4 in C-PCM water, in PySCF, 7 runs (45 to 58 atoms): 370 to 1,216 s each on 16 vCPUs (AMD EPYC, Intel Xeon).", "vibrations with outer waters by B3LYP-D4 in C-PCM water, in PySCF, 12 runs (45 to 58 atoms): 1,275 to 2,171 s each on 32 vCPUs (AMD EPYC, Intel Xeon).", "def2-TZVPD single points in PySCF, in three functionals in SMD water, 6 runs (45 to 52 atoms): 548 to 1,363 s each on 16 vCPUs (AMD EPYC, Intel Xeon).", "relaxation of the likeliest forms by B3LYP-D4 in C-PCM water, in PySCF, 2 runs (16 to 25 atoms): 195 to 707 s each on 8 vCPUs (AMD EPYC).", "vibrations by B3LYP-D4 in C-PCM water, in PySCF, 3 runs (16 to 22 atoms): 162 to 456 s each on 16 vCPUs (AMD EPYC, Intel Xeon).", "a search by a learned potential (OrbMol-v2, with a cheap continuum), with single points and forces by B3LYP-D4 in C-PCM water in PySCF (28 atoms): 715 s on 16 vCPUs (AMD EPYC).", "def2-TZVPD single points in PySCF, in three functionals in SMD water (58 atoms): 1,208 s on 32 vCPUs (AMD EPYC)."]}